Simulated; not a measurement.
{"formula": "CsTlCdSe2", "space_group": "C2/m", "property": "Bader charges", "method": {"name": "r²SCAN+rVV10, with Bader's analysis of the density", "program": "our DFT code", "known_error": "In our tests on over 100 crystals, our DFT code's and VASP's mean charges of an element differed by 0.01 e in the median, and by about 0.3 e at most, in perchlorates, where our DFT code's match a calculation with all the electrons."}, "notes": ["A Bader charge is not an oxidation state: in a salt it's usually smaller, and in an alloy it also counts how the atoms share the space.", "Our own script averages the atoms' charges, and gives any maximum of the density on a bond between two like atoms of a non-metal or metalloid to those atoms.", "The values leave out spin–orbit coupling.", "The remaining notes are on the crystal's structure and ground state.", "The gap in r²SCAN+rVV10 is typically 20 to 30% too narrow, by our tests."], "caution": "The crystal's structure or ground state is in some doubt; see the notes after the results.", "structure": {"cell": {"a": 18.002, "b": 4.437, "c": 9.841, "beta": 119.33}, "sites": [["Cs", "4i", 0.2274, 0, 0.2209], ["Tl", "4i", 0.4466, 0, 0.1139], ["Cd", "4i", 0.0712, 0, 0.4428], ["Se", "4i", 0.1039, 0, 0.7401], ["Se", "4i", 0.3747, 0, 0.6311]], "relaxed_in": "r²SCAN+rVV10", "starting_structure": "a calculated one from the Alexandria database"}, "values": {"mean_charges_e": {"Cs": 0.78, "Tl": 0.39, "Cd": 0.76, "Se": -0.97}, "mean_basin_volumes_Å3": {"Cs": 38.8, "Tl": 35.9, "Cd": 21.8, "Se": 37.2}}, "ground_state": {"method": "r²SCAN+rVV10", "program": "our DFT code", "energy_above_hull_meV_per_atom": 32, "magnetic_order": "none"}, "notes_on_the_results": {"notes": ["The remaining notes are on the crystal's structure and ground state.", "The crystal's strongest bonds, judged by their lengths, formed layers before its relaxation, and now form a three-dimensional network."]}, "run_times": {"this_property": ["Our DFT code, r²SCAN+rVV10 single point with Bader charges (10 atoms, 120 k-points): 21 s on 16 vCPUs (Intel Xeon)."]}}